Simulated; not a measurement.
{"formula": "Sr2Cu(AsO4)2", "space_group": "C2/m", "property": "phonon spectrum", "method": {"name": "harmonic phonons by finite displacements in r²SCAN", "program": "The DFT code for the forces and phonopy 4.13 for the interpolation, with our own scripts for the force constants and sums", "known_error": "In our tests of r²SCAN on magnetic insulators, mostly with a U, the highest optical frequency at Γ, without any longitudinal shift, was typically 1% from the measured one and at worst 35% (17 crystals), and the entropy, which lacks the spins' part, up to 22% too low (4)."}, "notes": ["The force constants are from frozen waves at 8 distinct wavevectors, on a superlattice that is at least 10 Å across.", "Its magnetic state has less symmetry than its space group, as has any distortion that comes with it, which can split modes, and where it makes two kinds of one named point, the softer is listed.", "The LO–TO splitting is from Born charges and ε∞ found by perturbation theory with PBEsol+U, on the crystal as relaxed in PBEsol+U, with a U of 7 eV on Cu, so the longitudinal modes and the highest frequency are less sure than the rest.", "The optical frequencies at Γ are without the shift of the longitudinal modes.", "The sums over the modes are given whether or not the crystal survives to each temperature, and leave out anharmonicity, thermal expansion and the spins' part.", "An instability between the calculated wavevectors could be missed, as could a weak one to a uniform strain.", "The Debye temperature is that of a Debye spectrum with the same mean frequency, and can lie far from the usual one, which rests on the sound waves.", "The dispersion's lines are in the reciprocal axes of the conventional cell, and run from Γ up to the wave that doubles the primitive cell. A point with * is interpolated, which is least sure for the lowest branches, and can make a real mode imaginary. At ζ = 0 the longitudinal modes have their shift for that direction. The moments make some equivalent directions unlike. Each line is only one of those, and its indices don't say which.", "Wavevectors q are in the reciprocal axes of the conventional cell.", "The remaining notes are on the crystal's structure and ground state.", "r²SCAN can choose the wrong magnetic order, or give one to a crystal that really has none."], "caution": "The crystal's structure or ground state is in some doubt; see the notes after the results.", "structure": {"cell": {"a": 11.817, "b": 5.251, "c": 6.806, "beta": 108.71}, "sites": [["Sr", "4i", 0.3316, 0, 0.2761], ["Cu", "2a", 0, 0, 0], ["As", "4i", 0.3555, 0, 0.7871], ["O", "4i", 0.214, 0, 0.627], ["O", "4i", 0.4518, 0, 0.6553], ["O", "8j", 0.1294, 0.2437, 0.0506]], "relaxed_in": "r²SCAN", "starting_structure": "a calculated one, made by putting other elements into a structure from the Materials Project or the Crystallography Open Database and relaxing it with the learned potential PET-OMat"}, "values": {"has_imaginary_modes": false, "highest_frequency_cm-1": 931, "optical_frequencies_at_gamma_cm-1": [74, 75, 98, 104, 115, 121, 132, 133, 145, 158, 166, 176, 187, 200, 209, 252, 280, 283, 344, 353, 354, 380, 395, 407, 434, 444, 501, 505, 741, 747, 814, 826, 839, 846, 876, 902], "highest_longitudinal_frequency_at_gamma_cm-1": 919, "frequencies_at_zone_boundary_cm-1": {"q = (0, 0, 1/2)": [36, 46, 54, 79, 86, 86, 107, 115, 119, 140, 147, 154, 157, 174, 186, 190, 193, 212, 230, 288, 289, 344, 357, 365, 380, 387, 427, 436, 467, 505, 508, 741, 747, 826, 826, 852, 852, 887, 908], "q = (1, 0, 1/2)": [43, 72, 83, 94, 98, 103, 111, 122, 130, 135, 148, 155, 166, 168, 179, 180, 183, 203, 251, 276, 283, 340, 345, 355, 372, 381, 391, 456, 464, 491, 542, 741, 747, 808, 827, 841, 857, 881, 931], "q = (1/2, 1/2, 0)": [47, 72, 74, 81, 99, 105, 107, 110, 135, 143, 150, 162, 168, 172, 188, 217, 222, 241, 254, 264, 274, 335, 337, 374, 390, 419, 433, 434, 464, 466, 501, 780, 784, 796, 832, 840, 844, 881, 903], "q = (1, 0, 0)": [49, 61, 64, 75, 82, 101, 103, 112, 122, 136, 143, 156, 159, 171, 174, 176, 182, 224, 245, 280, 288, 336, 359, 367, 370, 371, 429, 433, 458, 496, 539, 741, 747, 818, 828, 837, 864, 891, 917], "q = (1/2, 1/2, 1/2)": [65, 75, 82, 92, 102, 112, 116, 122, 132, 139, 157, 160, 167, 169, 188, 215, 221, 241, 257, 259, 274, 331, 332, 378, 382, 404, 431, 445, 465, 471, 503, 784, 786, 791, 835, 839, 841, 876, 911]}, "dispersion_cm-1": {"(ζ, 0, 0)": {"ζ = 0": [0, 0, 0, 74, 75, 98, 104, 115, 121, 133, 133, 145, 158, 176, 184, 187, 200, 215, 252, 280, 283, 344, 353, 354, 395, 399, 421, 434, 444, 505, 524, 741, 747, 820, 826, 846, 848, 902, 907], "ζ = 1/2*": [30, 38, 73, 77, 81, 84, 103, 104, 120, 141, 146, 150, 150, 173, 182, 184, 189, 218, 249, 281, 286, 342, 348, 363, 380, 388, 423, 441, 448, 499, 533, 741, 747, 819, 826, 840, 859, 895, 914], "ζ = 1": [49, 61, 64, 75, 82, 101, 103, 112, 122, 136, 143, 156, 159, 171, 174, 176, 182, 224, 245, 280, 288, 336, 359, 367, 370, 371, 429, 433, 458, 496, 539, 741, 747, 818, 828, 837, 864, 891, 917]}, "(0, ζ, 0)": {"ζ = 0": [0, 0, 0, 74, 75, 98, 115, 121, 125, 132, 137, 145, 158, 166, 178, 187, 200, 209, 252, 280, 308, 344, 353, 380, 394, 395, 407, 435, 444, 501, 505, 741, 814, 819, 826, 839, 846, 876, 902], "ζ = 1/2*": [43, 68, 84, 86, 89, 98, 103, 120, 136, 138, 156, 163, 167, 170, 190, 218, 221, 242, 256, 261, 275, 334, 337, 373, 396, 416, 432, 440, 446, 478, 499, 778, 789, 792, 835, 837, 848, 879, 904], "ζ = 1": [49, 61, 64, 75, 82, 101, 103, 112, 122, 136, 143, 156, 159, 171, 174, 176, 182, 224, 245, 280, 288, 336, 359, 367, 370, 371, 429, 433, 458, 496, 539, 741, 747, 818, 828, 837, 864, 891, 917]}, "(0, 0, ζ)": {"ζ = 0": [0, 0, 0, 74, 75, 98, 104, 115, 129, 133, 145, 147, 158, 172, 176, 187, 200, 225, 252, 281, 283, 344, 353, 354, 395, 396, 434, 444, 445, 505, 506, 741, 747, 826, 827, 846, 854, 893, 902], "ζ = 1/4*": [17, 31, 55, 69, 80, 89, 106, 114, 132, 136, 142, 147, 160, 173, 176, 190, 200, 218, 241, 285, 286, 347, 350, 361, 390, 391, 430, 435, 461, 505, 507, 741, 747, 825, 827, 849, 854, 889, 905], "ζ = 1/2": [36, 46, 54, 79, 86, 86, 107, 115, 119, 140, 147, 154, 157, 174, 186, 190, 193, 212, 230, 288, 289, 344, 357, 365, 380, 387, 427, 436, 467, 505, 508, 741, 747, 826, 826, 852, 852, 887, 908]}}, "density_of_states": {"bin_width_cm-1": 50, "percent_of_modes": [2, 12, 13, 14, 7, 5, 5, 7, 6, 5, 3, 0, 0, 0, 1, 5, 8, 4, 3]}, "mean_frequency_cm-1": 360, "mean_frequency_by_element_cm-1": {"Sr": 125, "Cu": 216, "As": 329, "O": 444}, "debye_temperature_of_the_mean_frequency_K": 690, "widest_gap_cm-1": 199, "branch_groups": [{"branches": 21, "range_cm-1": [0, 308], "kinetic_energy_percent": {"O": 42, "Sr": 28, "As": 18, "Cu": 12}}, {"branches": 10, "range_cm-1": [329, 542], "kinetic_energy_percent": {"O": 84, "As": 12}}, {"branches": 8, "range_cm-1": [741, 931], "kinetic_energy_percent": {"O": 85, "As": 14}}], "zero_point_energy_meV_per_atom": 66.9, "vibrational_free_energy_meV_per_atom": {"50 K": 67, "100 K": 64, "200 K": 52, "298 K": 32, "600 K": -64, "1000 K": -246}, "vibrational_entropy_J_per_K_mol_atoms": {"50 K": 2.2, "100 K": 7.0, "200 K": 15.8, "298 K": 22.7, "600 K": 37.5, "1000 K": 49.5}, "isochoric_heat_capacity_J_per_K_mol_atoms": {"50 K": 4.4, "100 K": 9.7, "200 K": 15.7, "298 K": 18.9, "600 K": 22.8, "1000 K": 24.1}, "isochoric_specific_heat_at_298_K_J_per_g_K": 0.476, "mean_on_site_force_constant_N_per_m": {"Sr": 99, "Cu": 233, "As": 807, "O": 255}, "rms_displacement_along_one_axis_at_298_K_Å": {"Sr": 0.101, "Cu": 0.088, "As": 0.086, "O": 0.117}, "rms_displacement_along_one_axis_at_0_K_Å": {"Sr": 0.043, "Cu": 0.042, "As": 0.038, "O": 0.064}, "rms_displacement_by_axis_at_298_K_Å": {"Sr": {"a": 0.091, "b": 0.113, "c": 0.102}, "Cu": {"a": 0.083, "b": 0.077, "c": 0.104}, "As": {"a": 0.079, "b": 0.087, "c": 0.091}, "O": {"a": 0.101, "b": 0.126, "c": 0.125}}}, "ground_state": {"method": "r²SCAN", "program": "dft", "energy_above_hull_meV_per_atom": 8, "magnetic_order": "antiferromagnetic"}, "notes_on_the_results": {"notes": ["The zone's boundary is listed only where a wave doubles the cell. The softest mode there has 41% of its kinetic energy on Sr, 24% on As, 20% on O and 15% on Cu, and moves the atoms mostly along b.", "The forces are those of its calculated antiferromagnetic order at 0 K.", "The remaining notes are on the crystal's structure and ground state.", "Without a U, the gap in r²SCAN of a compound with moments on an open d shell can be several times too narrow."]}, "run_times": {"this_property": ["r²SCAN single point, 190 runs (spin-polarised): from 20 s to 1.8 min (both of those: 26 atoms, 72 k-points) on 16 vCPUs, summing to 2.2 h.", "PBEsol+U single point, 3 runs (26 atoms, spin-polarised): from 10 s (32 k-points) to 23 s (108 k-points) on 16 vCPUs (AMD EPYC), summing to 44 s.", "PBEsol+U search for the lowest filling of the orbitals (26 atoms, 8 k-points, spin-polarised, light settings): 28 s on 4 vCPUs (AMD EPYC).", "PBEsol+U relaxation (26 atoms, 32 k-points, spin-polarised, 5 steps): 18 s on 16 vCPUs (AMD EPYC).", "PBEsol+U single point with band energies, 2 runs (26 atoms, 108 k-points, spin-polarised): 28 s (bands at 22 k-points) and 41 s (bands at 77 k-points) on 16 vCPUs (AMD EPYC).", "PBEsol+U DFPT permittivity and Born charges with their ground state (26 atoms, 48 k-points, further k-points of its own for the field's response, spin-polarised): 99 s on 16 vCPUs (AMD EPYC).", "phonopy, phonon spectrum and thermal properties from given force constants (13 atoms): 6 s on 4 vCPUs (AMD EPYC).", "phonopy, phonon density of states from given force constants (13 atoms): 3 s on 4 vCPUs (AMD EPYC).", "phonopy, phonon dispersion from given force constants (13 atoms): 1 s on 4 vCPUs (AMD EPYC).", "Together these used 37 vCPU-hours."]}}